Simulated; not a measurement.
{"formula": "GaAlBi", "space_group": "P2_1/m", "property": "orbital make-up of the electronic states", "method": {"name": "r²SCAN, with Löwdin's projections of the states", "program": "our DFT code", "known_error": "In our tests on 61 crystals, our DFT code and VASP agreed within 0.05 eV on a centre and 1 point on a share nine times in ten, but another choice of orbitals often changes a share by 10 to 60% of itself, and typically moves a centre by 0.1 eV, or by 0.3 for an early metal's d and 0.7 for a metal's p."}, "notes": ["Our DFT code projects the states on free atoms' orbitals, made orthogonal by Löwdin's method, and our own script averages over energy, so counts and shares are approximate.", "A shell's centre is the mean energy of the middle 80% of its filled states, over all its element's atoms, and its marks are the means around their 10% and 90% points. Its count includes its share of the bonds, so a formally empty shell has one too.", "Energies are from the Fermi level, and states are counted down to −17 eV. A shell may have gaps between its marks, so its centre is a mean and needn't be a level. Weight in a distant band can pull a mark far out, and the centre too.", "Densities of states are of both spins, and are converged to about 5%, except beside narrow peaks and in dips. Those at the Fermi level are averaged over about 0.1 eV, so beside a steep edge they take in its tail.", "The rest of the states lies in shells that aren't named, such as most elements' outer s, or in no orbital, as between the atoms.", "These states are calculated without spin–orbit coupling, which would split Bi 6p."], "structure": {"cell": {"a": 5.375, "b": 4.158, "c": 6.493, "beta": 104.78}, "sites": [["Ga", "2e", 0.1522, 0.25, 0.0588], ["Al", "2e", 0.6643, 0.25, 0.1322], ["Bi", "2e", 0.2648, 0.25, 0.5187]], "relaxed_in": "r²SCAN", "starting_structure": "a calculated one from the Alexandria database"}, "values": {"filled_shells": {"Ga 4s": {"electrons_per_atom": 1.1, "centre_eV": -6.46, "lower_mark_eV": -10.0, "upper_mark_eV": -1.6}, "Ga 4p": {"electrons_per_atom": 2.1, "centre_eV": -4.0, "lower_mark_eV": null, "upper_mark_eV": -0.9}, "Al 3p": {"electrons_per_atom": 1.9, "centre_eV": null, "lower_mark_eV": null, "upper_mark_eV": -1.0}, "Bi 6s": {"electrons_per_atom": 1.8, "centre_eV": -10.77, "lower_mark_eV": -12.6, "upper_mark_eV": -4.8}, "Bi 6p": {"electrons_per_atom": 3.1, "centre_eV": -2.79, "lower_mark_eV": -6.6, "upper_mark_eV": -0.7}}, "states_at_the_fermi_level_per_eV_per_atom": 0.35, "mean_states_per_eV_per_atom_in_ranges_from_the_fermi_level": {"−1.5 to 0 eV": 0.41, "−0.3 to 0 eV": 0.35, "0 to 0.3 eV": 0.39, "0 to 1.5 eV": 0.43}, "shares_at_the_fermi_level_percent": {"Bi 6p": 39, "Al 3p": 19, "Ga 4p": 17, "Ga 4s": 8, "Bi 6s": 3, "the rest": 15}, "states_at_the_fermi_level_per_eV_per_atom_of_its_element": {"Ga 4s": 0.085, "Ga 4p": 0.18, "Al 3p": 0.2, "Bi 6s": 0.034, "Bi 6p": 0.41}}, "ground_state": {"method": "r²SCAN", "program": "our DFT code", "energy_above_hull_meV_per_atom": 155, "magnetic_order": "none"}, "notes_on_the_results": {"notes": ["Part of Al 3p lies far down, among the s bands, which pull its lower mark down to −10.6 eV, and can pull its centre too, which comes out at −4.56 eV, so neither is given as a value.", "Part of Ga 4p lies far down, among the s bands, which pull its lower mark down to −9.2 eV, so that isn't given as a value.", "Within 1.5 eV of the Fermi level the density of states, per eV and atom and averaged over about 0.1 eV, is highest (0.47) at the upper end of that range. Within 1.5 eV of the Fermi level it is lowest (0.35) at −0.20 eV."]}, "run_times": {"this_property": ["Our DFT code, r²SCAN single point with density of states (6 atoms, 378 k-points, 2,288-point k-mesh for the density of states): 24 s on 16 vCPUs (AMD EPYC)."]}}